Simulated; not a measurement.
{"formula": "C30H22Cl2N2O4Pt", "space_group": "P-1", "property": "electric field gradients and quadrupole couplings", "method": {"name": "r²SCAN+rVV10", "program": "dft", "known_error": "In our tests on 74 crystals, 83 quadrupole couplings of various elements lay typically 10% from the measured ones, and within 25% four times in five, though small ones can be far off."}, "notes": ["The gradients are for atoms at rest. Vzz is the tensor's principal value of largest size. A coupling is the size of eQVzz/h, for the isotope's tabulated quadrupole moment Q (Stone, IAEA, INDC(NDS)-0833, 2021). A site's number counts its element's sites in the structure's order.", "Spin–orbit coupling is left out, which can move the gradients at and beside Pt. In our tests it moved some heavy elements' by next to nothing, and Bi's in Bi₂Se₃ by over half.", "Our tests had no ²H, and no ¹⁴N in a molecule. Where water or a CH₃, NH₃ or NH₄ group turns, a measured coupling is an average, and can be far smaller.", "The remaining notes are on the crystal's structure and ground state.", "In a crystal of molecules, the gap in r²SCAN+rVV10 was typically 35 to 45% narrower than by G₀W₀ in our tests.", "With spin–orbit coupling a gap in r²SCAN+rVV10 is usually too narrow, so it needn't be nearer the real one than the gap without."], "caution": "Some of these results are doubtful; see the notes after them.", "structure": {"cell": {"a": 6.895, "b": 9.32, "c": 10.461, "alpha": 91.76, "beta": 92.65, "gamma": 77.67}, "sites": [["N", "2i", 0.1869, 0.1395, 0.9641], ["H", "2i", 0.0341, 0.5785, 0.7466], ["H", "2i", 0.1282, 0.2342, 1.0129], ["H", "2i", 0.1421, 0.9398, 0.5367], ["H", "2i", 0.1961, 0.7898, 0.1378], ["H", "2i", 0.247, 0.0344, 0.3351], ["H", "2i", 0.2905, 0.2567, 0.2167], ["H", "2i", 0.3164, 0.0908, 1.0132], ["H", "2i", 0.3382, 0.4091, 0.4619], ["H", "2i", 0.3457, 0.719, 0.635], ["H", "2i", 0.4316, 0.6435, 0.8583], ["H", "2i", 0.4799, 0.3763, 0.8974], ["Pt", "1a", 0, 0, 0], ["C", "2i", 0.059, 0.6164, 0.1974], ["C", "2i", 0.0869, 0.4659, 0.22], ["C", "2i", 0.1301, 0.2869, 0.7706], ["C", "2i", 0.2159, 0.6728, 0.154], ["C", "2i", 0.2375, 0.1714, 0.8382], ["C", "2i", 0.269, 0.3731, 0.199], ["C", "2i", 0.2776, 0.8853, 0.4919], ["C", "2i", 0.3368, 0.9394, 0.3823], ["C", "2i", 0.3712, 0.255, 0.6134], ["C", "2i", 0.3983, 0.5793, 0.135], ["C", "2i", 0.3936, 0.7595, 0.5485], ["C", "2i", 0.4258, 0.4297, 0.157], ["C", "2i", 0.4305, 0.3118, 0.5039], ["C", "2i", 0.4201, 0.0826, 0.7913], ["C", "2i", 0.4844, 0.1305, 0.6722], ["O", "2i", 0.1956, 0.3278, 0.6605], ["O", "2i", 0.4826, 0.0225, 0.148], ["Cl", "2i", 0.0843, 0.8613, 0.8169]], "relaxed_in": "r²SCAN+rVV10", "starting_structure": "a measured one from the Crystallography Open Database"}, "values": {"sites": {"N": {"Vzz_1e21_V_per_m2": 3.79, "asymmetry": 0.92, "isotope": "14N", "quadrupole_coupling_size_MHz": 1.87, "highest_NQR_line_MHz": 1.83}, "H1": {"Vzz_1e21_V_per_m2": 2.87, "asymmetry": 0.06, "isotope": "2H", "quadrupole_coupling_size_MHz": 0.198, "highest_NQR_line_MHz": 0.152}, "H2": {"Vzz_1e21_V_per_m2": 3.32, "asymmetry": 0.08, "isotope": "2H", "quadrupole_coupling_size_MHz": 0.229, "highest_NQR_line_MHz": 0.176}, "H3": {"Vzz_1e21_V_per_m2": 2.89, "asymmetry": 0.06, "isotope": "2H", "quadrupole_coupling_size_MHz": 0.2, "highest_NQR_line_MHz": 0.153}, "H4": {"Vzz_1e21_V_per_m2": 2.71, "asymmetry": 0.07, "isotope": "2H", "quadrupole_coupling_size_MHz": 0.187, "highest_NQR_line_MHz": 0.144}, "H5": {"Vzz_1e21_V_per_m2": 2.8, "asymmetry": 0.05, "isotope": "2H", "quadrupole_coupling_size_MHz": 0.193, "highest_NQR_line_MHz": 0.148}, "H6": {"Vzz_1e21_V_per_m2": 2.77, "asymmetry": 0.03, "isotope": "2H", "quadrupole_coupling_size_MHz": 0.192, "highest_NQR_line_MHz": 0.145}, "H7": {"Vzz_1e21_V_per_m2": 2.76, "asymmetry": 0.07, "isotope": "2H", "quadrupole_coupling_size_MHz": 0.191, "highest_NQR_line_MHz": 0.147}, "H8": {"Vzz_1e21_V_per_m2": 2.87, "asymmetry": 0.07, "isotope": "2H", "quadrupole_coupling_size_MHz": 0.199, "highest_NQR_line_MHz": 0.152}, "H9": {"Vzz_1e21_V_per_m2": 2.86, "asymmetry": 0.05, "isotope": "2H", "quadrupole_coupling_size_MHz": 0.198, "highest_NQR_line_MHz": 0.151}, "H10": {"Vzz_1e21_V_per_m2": 2.75, "asymmetry": 0.04, "isotope": "2H", "quadrupole_coupling_size_MHz": 0.19, "highest_NQR_line_MHz": 0.144}, "H11": {"Vzz_1e21_V_per_m2": 2.89, "asymmetry": 0.05, "isotope": "2H", "quadrupole_coupling_size_MHz": 0.2, "highest_NQR_line_MHz": 0.153}, "Pt": {"Vzz_1e21_V_per_m2": null}, "C1": {"Vzz_1e21_V_per_m2": 1.95, "asymmetry": 0.94}, "C2": {"Vzz_1e21_V_per_m2": 3.19, "asymmetry": 0.18}, "C3": {"Vzz_1e21_V_per_m2": -3.51, "asymmetry": 0.27}, "C4": {"Vzz_1e21_V_per_m2": 3.24, "asymmetry": 0.18}, "C5": {"Vzz_1e21_V_per_m2": -1.89, "asymmetry": 0.88}, "C6": {"Vzz_1e21_V_per_m2": 3.26, "asymmetry": 0.05}, "C7": {"Vzz_1e21_V_per_m2": 2.91, "asymmetry": 0.11}, "C8": {"Vzz_1e21_V_per_m2": 3.36, "asymmetry": 0.26}, "C9": {"Vzz_1e21_V_per_m2": -3.91, "asymmetry": 0.45}, "C10": {"Vzz_1e21_V_per_m2": 2.99, "asymmetry": 0.12}, "C11": {"Vzz_1e21_V_per_m2": 3.52, "asymmetry": 0.02}, "C12": {"Vzz_1e21_V_per_m2": 3.48, "asymmetry": 0.02}, "C13": {"Vzz_1e21_V_per_m2": 2.39, "asymmetry": 0.36}, "C14": {"Vzz_1e21_V_per_m2": 3.79, "asymmetry": 0.29}, "C15": {"Vzz_1e21_V_per_m2": 1.89, "asymmetry": 0.32}, "O1": {"Vzz_1e21_V_per_m2": 15.5, "asymmetry": 0.18, "isotope": "17O", "quadrupole_coupling_size_MHz": 9.59, "highest_NQR_line_MHz": 2.86}, "O2": {"Vzz_1e21_V_per_m2": -16.0, "asymmetry": 0.17, "isotope": "17O", "quadrupole_coupling_size_MHz": 9.9, "highest_NQR_line_MHz": 2.95}, "Cl": {"Vzz_1e21_V_per_m2": 20.5, "asymmetry": 0.1, "Vzz_axis": "towards a neighbouring Pt", "isotope": "35Cl", "quadrupole_coupling_size_MHz": 40.5, "highest_NQR_line_MHz": 20.3}}}, "ground_state": {"method": "r²SCAN+rVV10", "program": "dft", "energy_above_hull_meV_per_atom": 239, "magnetic_order": "none"}, "notes_on_the_results": {"notes": ["In 10²¹ V/m², Vzz comes out as +2.11 (asymmetry 0.81) at Pt. That isn't given as a value, since it's what is left of large parts that cancel, on which our codes have disagreed.", "By Löwdin's projections, Cl's p orbital along the axis of Vzz holds 1.62 electrons, and the two across it 1.96 each on average. These counts move charge from anions to cations, so they compare only between sites with like neighbours, and to about 0.03 electron. In our tests such counts followed large changes of a gradient, but not always those of about 10%.", "Where the asymmetry is near 1, Vzz's sign and axis say little."]}, "run_times": {"this_property": ["r²SCAN+rVV10 single point with electric field gradients (61 atoms, 64 k-points): 25 s on 16 vCPUs (AMD EPYC).", "r²SCAN+rVV10 single point (61 atoms, 64 k-points): 31 s on 16 vCPUs (AMD EPYC).", "Together these used 15 vCPU-minutes."]}}